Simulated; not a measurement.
{"formula": "Y2CoNi", "space_group": "Amm2", "property": "magnetic ordering temperature, exchange couplings and magnons", "method": {"name": "r²SCAN linear response, with a classical Monte Carlo", "program": "The DFT code and UppASD 6.0.2"}, "notes": ["The spins are turned slightly, with all the electrons free to relax, and the energy is mapped on E = −Σ J e·e over pairs of unit vectors, so a positive J favours parallel spins.", "The response is on a k-mesh of 364 points, with 172 empty bands and a smearing of 0.1 eV.", "The model leaves out anisotropy, which can hold a collinear order against a small gain.", "The Curie–Weiss temperature is much rougher than an ordering temperature, and can have the wrong sign where couplings compete.", "A coupling's neighbours are the number of such pairs that an atom of its first site has, on average.", "An element's sites are numbered as they come in the structure.", "The remaining notes are on the crystal's structure and ground state.", "r²SCAN puts the magnetic metals Cr, Fe and Co too low in energy beside many of their compounds, so one that has been made can seem unstable, most of all where that element is among its competing phases.", "r²SCAN can give a metal moments that are too large, or that the real one lacks, and can choose the wrong order."], "caution": "Some of these results are doubtful; see the notes after them.", "values": {"neel_temperature_K": null, "mean_field_temperature_K": null, "curie_weiss_temperature_K": 525, "model_keeps_the_order": false, "magnon_bandwidth_meV": null, "mean_spins_with_what_they_induce_μB": {"Co": 0.9}, "chief_couplings": [{"pair": "Co–Co", "distance_Å": 3.84, "neighbours": 2, "spins": "parallel", "J_meV": 30.6}, {"pair": "Co–Co", "distance_Å": 3.88, "neighbours": 2, "spins": "parallel", "J_meV": 33.7}, {"pair": "Co–Co", "distance_Å": 7.05, "neighbours": 4, "spins": "opposed", "J_meV": -0.8}, {"pair": "Co–Co", "distance_Å": 7.05, "neighbours": 4, "spins": "parallel", "J_meV": -0.4}, {"pair": "Co–Co", "distance_Å": 7.68, "neighbours": 1, "spins": "parallel", "J_meV": 2.6}, {"pair": "Co–Co", "distance_Å": 7.68, "neighbours": 1, "spins": "parallel", "J_meV": 1.8}, {"pair": "Co–Co", "distance_Å": 7.76, "neighbours": 2, "spins": "parallel", "J_meV": 3.6}, {"pair": "Co–Co", "distance_Å": 8.0, "neighbours": 2, "spins": "parallel", "J_meV": 1.2}, {"pair": "Co–Co", "distance_Å": 8.0, "neighbours": 2, "spins": "opposed", "J_meV": 0.5}]}, "structure": {"cell": {"a": 3.879, "b": 3.838, "c": 11.124}, "sites": [["Y", "2a", 0, 0, 0], ["Y", "2b", 0.5, 0, 0.2811], ["Co", "2a", 0, 0, 0.6992], ["Ni", "2b", 0.5, 0, 0.573]], "relaxed_in": "r²SCAN", "starting_structure": "a calculated one from the Alexandria database"}, "ground_state": {"method": "r²SCAN", "program": "dft", "energy_above_hull_meV_per_atom": 47, "magnetic_order": "antiferromagnetic"}, "notes_on_the_results": {"notes": ["In this calculation it is a metal. The moments on Y1 (0.10 μB), Y2 (0.18 μB) and Ni (0.22 μB) count as induced, and not as spins.", "All of one atom's couplings add up to: Co +145 meV. In such a sum each counts as positive where it favours this order. The model fades them out between 7 and 14 Å, and each sum is of the faded ones, though the chief couplings are given whole. Pairs that the crystal's symmetry relates have different couplings in this order, which no Heisenberg model on a rigid lattice would give. The couplings are therefore averaged for all but the magnons, and then add up to: Co +141 meV. In the model, parallel spins lie 2.8 meV per spin above this order, with the structure held.", "Cooled in UppASD, the model ends in a spiral or canted state, 0.73 meV per spin below this order. That gain is 1.0% of the cooled state's energy. In that state the Co–Co pairs at 7.05 Å that are parallel in this order have a mean cosine of −0.96, and the Co–Co pairs at 8.00 Å that are parallel in this order have a mean cosine of −0.96.", "In a classical Monte Carlo (UppASD) the cooled state orders at 298 K, against 552 K in mean field. Since that state isn't the collinear order that was calculated, neither of its temperatures is given as a value. In one direction its order has next to no stiffness, since its layers or chains are hardly coupled or since couplings cancel, and a lone layer or chain of such spins never quite orders. So the Monte Carlo's figure is only an estimate: the temperature at which the order spreads across the finite sample that was simulated, or across one of its layers. Whether and where the real crystal orders would depend on its anisotropy and on quantum fluctuations, which are left out."]}, "run_times": {"this_property": ["r²SCAN single point (16 atoms, 48 k-points, spin-polarised, light settings): 41 s on 4 vCPUs (AMD EPYC).", "r²SCAN single point with exchange couplings (16 atoms, 364 k-points, spin-polarised): 43 min on 32 vCPUs (AMD EPYC).", "UppASD, classical Heisenberg Monte Carlo temperature scan with the model's ground state and spin waves (4 spins and 276 couplings per cell, supercells of some thousands of spins): 1.8 min on 16 vCPUs (AMD EPYC).", "Together these used 24 vCPU-hours."]}}